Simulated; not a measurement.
{"formula": "NdVO4", "space_group": "I4_1/amd", "property": "relaxed structure and ground state", "method": {"name": "rev-vdW-DF2", "program": "VASP 6.6.1", "in_general": "The crystal is relaxed with density functional theory in VASP, a plane-wave PAW code, using rev-vdW-DF2, a nonlocal van der Waals functional, with spin. DFT starts from a learned potential's guess (PET-MAD or PET-OMat) where that lies near the starting structure, and from the starting structure too where the guess goes far. A few collinear magnetic orders are tried wherever a moment survives, and the relaxation keeps the starting symmetry unless such an order lowers it. All this is at 0 K, for perfectly ordered crystals, without zero-point energy, spin–orbit coupling or a Hubbard U. VASP gives the energies, forces and stresses, and our own optimiser moves the atoms and the cell, with the stress corrected for the finite cutoff.", "caveats": ["Holding 4f in the core can leave false steps in formation energy against La and Lu, which keep it in the valence. We haven't measured them in rev-vdW-DF2. A frozen 4f shell overstates the lanthanides' contraction. In our r²SCAN tests against measured cells, insulators' volumes were typically 2% too large with Pr or Nd and 1 to 2% too small with Dy to Tm, against 0.5% too large with Y, La or Lu.", "Our PAW files hold the 4f electrons of Nd in the core, as those of a trivalent ion, so its 4f moments and levels are left out unless a method treats that shell by name."]}, "notes": ["Nd is calculated as trivalent, with its 4f electrons held in the core, so their moment and levels are left out.", "Holding 4f in the core can leave false steps in formation energy against La and Lu, which keep it in the valence. We haven't measured them in rev-vdW-DF2. A frozen 4f shell overstates the lanthanides' contraction. In our r²SCAN tests against measured cells, insulators' volumes were typically 2% too large with Pr or Nd and 1 to 2% too small with Dy to Tm, against 0.5% too large with Y, La or Lu."], "structure": {"origin_choice": 2, "cell": {"a": 7.367, "c": 6.445}, "sites": [["Nd", "4a", 0, 0.75, 0.125], ["V", "4b", 0, 0.25, 0.375], ["O", "16h", 0, 0.0699, 0.2055]], "relaxed_in": "rev-vdW-DF2", "starting_structure": "a measured one from the Crystallography Open Database", "before_relaxation": {"space_group": "I4_1/amd", "origin_choice": 2, "cell": {"a": 7.33, "c": 6.43}, "sites": [["Nd", "4a", 0, 0.75, 0.125], ["V", "4b", 0, 0.25, 0.375], ["O", "16h", 0, 0.06, 0.225]]}}, "values": {"volume_Å3_per_atom": 14.57, "density_g_per_cm3": 4.92, "formation_energy_eV_per_atom": -3.153, "band_gap_eV": 2.92, "least_direct_gap_eV": 2.92, "magnetic_order_without_4f_moments": "none"}, "measured": ["Measured at an unlisted temperature: a = 7.330 Å and c = 6.430 Å (Milligan and Vernon, Journal of Physical Chemistry 56, 145, 1952; COD 1527827). The relaxed volume is 1.2% larger. In the measured cell, the relaxed fractional coordinates put every atom within 0.15 Å of its measured place."], "notes_on_the_results": {"notes": ["Relaxed NdVO₄: space group I4_1/amd, 12 atoms in the primitive cell, 14.57 Å³ per atom, 4.92 g/cm³", "Neighbours: Nd has 8 O (4 at 2.41 and 4 at 2.51 Å) [distorted NdO₈ triangular dodecahedron]. V has 4 O at 1.72 Å [VO₄ tetrahedron, angles 101 to 114°]. O has 1 V at 1.72 Å and 2 Nd at 2.41 and 2.51 Å. The shortest Nd–V distance is 3.22 Å.", "DFT ends in this structure both from the starting structure and from a learned potential's guess.", "Formation energy: −3.153 eV per atom, from double hcp Nd (space group P6_3/mmc), bcc V (space group Im-3m) and O₂ molecules.", "Magnetism: no moments survive from a start with parallel spins. Nd's 4f moment is left out, since its 4f electrons are held in the core.", "Band gap (rev-vdW-DF2): 2.92 eV, direct, at Γ."]}, "run_times": {"this_calculation": ["The learned potential PET-OMat, first guess at the structure, which DFT may not use (12 atoms): 9 s on 4 vCPUs (AMD EPYC).", "VASP, rev-vdW-DF2 single point, 3 runs (12 atoms): from 50 s (3×3×3 k-mesh, spin-polarised, light settings) to 82 s (5×5×5 k-mesh) on 16 vCPUs, summing to 3.1 min.", "The learned potential PET-OMat, finite-difference Hessian to precondition DFT's relaxation, 2 runs (12 atoms): 8 s each on 4 vCPUs (Intel Xeon).", "VASP, rev-vdW-DF2 relaxation, 2 runs (12 atoms, 3×3×3 k-mesh): 99 s (3 steps) and 2.4 min (5 steps) on 16 vCPUs (AMD EPYC).", "VASP, rev-vdW-DF2 single point with band energies (12 atoms, 45 k-points, bands at 79 k-points): 2.5 min on 16 vCPUs (AMD EPYC).", "Together these used 2.6 vCPU-hours."]}}